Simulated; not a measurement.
{"formula": "TlGaPaCl6", "space_group": "P-31c", "property": "effective masses", "method": {"name": "r²SCAN+rVV10 without spin–orbit coupling or phonons, as the bare bands' conductivity masses, averaged over each edge's carriers at 300 K", "program": "The DFT code and BoltzTraP2 26.3.1"}, "notes": ["A carrier's mass is the harmonic mean over directions.", "The distance to the next band is the least at one k-point, among the states within 0.1 eV of the edge.", "A density-of-states mass is that of one band with both spins which would hold as many carriers.", "The moments are held in their order, which a real crystal may have lost at 300 K. Another order, even of nearly the same energy, can halve or double a heavy mass.", "Values are capped at 50 mₑ. A heavier mass is only rough, and the interpolation's noise can make it far too light.", "In reality an actinide's 5f bands are much changed by spin–orbit coupling and by correlation, which are left out, so the figures for any edge that is made of them are only a rough guide.", "The remaining notes are on the crystal's structure and ground state.", "Few compounds of Pa have been made, so a missing competing phase is likelier than usual.", "A partly filled 5f shell has several states in r²SCAN, and a calculation can end in one that is up to 0.1 eV per atom above the lowest, with another gap and another ranking of the magnetic orders.", "r²SCAN puts the filled 5f levels of protactinium too high and the empty ones too low, so the real gap may be much wider than r²SCAN's, as it was by 1.5 to 2 eV in our tests of three dioxides.", "With spin–orbit coupling a gap in r²SCAN+rVV10 is usually too narrow, so it needn't be nearer the real one than the gap without.", "r²SCAN+rVV10 can choose the wrong magnetic order, or give one to a crystal that really has none."], "caution": "Some of these results are doubtful; see the notes after them.", "structure": {"cell": {"a": 7.475, "c": 12.251}, "sites": [["Tl", "2b", 0, 0, 0], ["Ga", "2c", "1/3", "2/3", 0.25], ["Pa", "2d", "2/3", "1/3", 0.25], ["Cl", "12i", 0.0317, 0.3815, 0.6285]], "relaxed_in": "r²SCAN+rVV10", "starting_structure": "a calculated one from the Alexandria database"}, "values": {"electron_mass_mₑ": 46, "electron_masses_by_direction_mₑ": {"in the ab plane": 48, "along c": 41}, "electron_density_of_states_mass_mₑ": 15, "effective_density_of_conduction_states_at_300_K_per_cm3": 1.5e+21, "conduction_bottom_at": "M", "distance_to_the_next_conduction_band_of_its_spin_eV": 0.0, "distance_to_the_conduction_bottom_of_the_other_spin_eV": 0.36, "hole_mass_mₑ": "over 50", "hole_masses_by_direction_mₑ": {"in the ab plane": "over 50", "along c": "over 50"}, "hole_density_of_states_mass_mₑ": 22, "effective_density_of_valence_states_at_300_K_per_cm3": 2.6e+21, "valence_top_at": "Γ", "distance_to_the_next_valence_band_of_its_spin_eV": 0.0, "distance_to_the_valence_top_of_the_other_spin_eV": 1.76}, "ground_state": {"method": "r²SCAN+rVV10", "program": "dft", "energy_above_hull_meV_per_atom": 78, "magnetic_order": "ferromagnetic", "kind_of_order_is_decided_in_this_method": false}, "notes_on_the_results": {"notes": ["The valence band comes within 0.02 eV of its top at M too.", "Holes, whose edge lies at Γ: 4300 mₑ in the ab plane and 1900 along c, with a harmonic mean of 3000. Their band comes within 0.02 eV of that edge at M, where the gap counts as direct. Their density-of-states mass, that of one band with both spins which would hold as many carriers as all their valleys do, is 21.8 mₑ. At the edge's own wavevector, the next band of its spin lies 0.01 eV lower. Among the states within 0.1 eV of the edge, that vertical distance falls to zero. The other spin's edge lies about 1.76 eV lower.", "The gap of these bands, 1.30 eV, is well under HSE06's, 3.39, so their edges may be other states than the real ones, or have other shapes.", "A check of the slopes at some points suggests that the interpolation makes the electrons about 10% too heavy.", "The remaining notes are on the crystal's structure and ground state.", "The ground state's moments on protactinium are the spins alone, without the orbital moments that spin–orbit coupling brings. The real moments on protactinium, and their order, may be quite different, or they may vanish.", "The magnetic order is undecided, since the lowest states are too close to rank with confidence. The spins lie 7.5 Å or more apart and hardly couple, so they would be paramagnetic at all but the lowest temperatures."], "on_the_method": {"known_error": "We have no test on magnets or on bands as narrow as its electrons' and holes', whose masses depend strongly on the functional, and whose real carriers often hop as small polarons."}}, "run_times": {"this_property": ["r²SCAN+rVV10 single point with band energies, 4 runs (18 atoms, 75 k-points, spin-polarised): from 27 s (bands at 42 k-points) to 2.5 min (bands at 320 k-points) on 16 vCPUs (Intel Xeon), summing to 5.1 min.", "BoltzTraP2, band interpolation and Boltzmann transport (18 atoms, 20 bands, 30 irreducible k-points): 9 s on 4 vCPUs (AMD EPYC).", "Together these used 83 vCPU-minutes."]}}